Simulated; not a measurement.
{"formula": "YFeO3", "space_group": "Pnma", "property": "relaxed structure and ground state", "method": {"name": "PBEsol", "program": "VASP 6.6.1", "in_general": "The crystal is relaxed with density functional theory in VASP, a plane-wave PAW code, using PBEsol, a GGA functional, with spin. DFT starts from a learned potential's guess (PET-MAD or PET-OMat) where that lies near the starting structure, and from the starting structure too where the guess goes far. A few collinear magnetic orders are tried wherever a moment survives, and the relaxation keeps the starting symmetry unless such an order lowers it. All this is at 0 K, for perfectly ordered crystals, without zero-point energy, spin–orbit coupling, a Hubbard U or long-range dispersion forces. VASP gives the energies, forces and stresses, and our own optimiser moves the atoms and the cell, with the stress corrected for the finite cutoff."}, "values": {"volume_Å3_per_atom": 11.0, "density_g_per_cm3": 5.82, "formation_energy_eV_per_atom": -2.498, "band_gap_eV": 0.37, "least_direct_gap_eV": 0.37, "magnetic_order": "antiferromagnetic", "net_spin_moment_μB_per_formula_unit": 0.0, "largest_atomic_spin_moment_μB": 3.44}, "structure": {"cell": {"a": 5.61, "b": 7.516, "c": 5.22}, "sites": [["Y", "4c", 0.0748, 0.25, 0.48], ["Fe", "4a", 0, 0, 0], ["O", "4c", 0.4608, 0.25, 0.6123], ["O", "8d", 0.1931, 0.5572, 0.6915]], "relaxed_in": "PBEsol", "starting_structure": "a measured one from the Crystallography Open Database", "before_relaxation": {"space_group": "Pnma", "cell": {"a": 5.588, "b": 7.595, "c": 5.274}, "sites": [["Y", "4c", 0.0685, 0.25, 0.4821], ["Fe", "4a", 0, 0, 0], ["O", "4c", 0.4603, 0.25, 0.6104], ["O", "8d", 0.1954, 0.5567, 0.6922]]}}, "measured": ["Measured at an unlisted temperature: a = 5.588 Å, b = 7.595 Å and c = 5.274 Å (Acta Crystallographica B, 1995; COD 2101386). The relaxed volume is 1.7% smaller. In the measured cell, the relaxed fractional coordinates put every atom within 0.04 Å of its measured place."], "notes_on_the_results": {"notes": ["Relaxed YFeO₃: space group Pnma, 20 atoms in the primitive cell, 11.00 Å³ per atom, 5.82 g/cm³", "Neighbours: Y has 8 O at 2.22 to 2.64 Å [1 more O at 3.16 Å]. Fe has 6 O (2 at 1.98, 2 at 1.99 and 2 at 2.04 Å) [FeO₆ octahedron]. O1 has 2 Fe at 1.98 Å (143° apart) and 2 Y at 2.22 and 2.27 Å. O2 has 2 Fe at 1.99 and 2.04 Å (144° apart) and 3 Y (1 at 2.27, 1 at 2.46 and 1 at 2.64 Å). The shortest Y–Fe distance is 3.04 Å, Y–Y 3.69 Å and Fe–Fe 3.76 Å.", "Formation energy: −2.498 eV per atom, from hcp Y (space group P6_3/mmc), hcp Fe (space group P6_3/mmc, antiferromagnetic in PBEsol, unlike the real metal; PBEsol puts this form 36 meV per atom lower than bcc Fe) and O₂ molecules.", "Magnetism: antiferromagnetic, with no net moment. Spins are opposed in all of the Fe–Fe pairs at 3.76 Å and in all at 3.83 Å. The spins form alternating (110) layers, 2.2 Å apart. The pairs that O bridges at over 140° are Fe–O–Fe at 3.76 Å (143°) and 3.83 Å (144°), all opposed. The moments within atomic spheres, whose radii are about 0.4 of each atom's shortest bond and so grow with it, are Fe ±3.44 μB.", "This is the lowest state found from 31 collinear starts. On one structure close to the final one, rougher runs with fewer k-points give the states these energies in meV per Fe, by the share of Fe–Fe pairs that are opposed: this order (all at 3.76 Å and all at 3.83 Å), −169; none at 3.76 Å and all at 3.83 Å, −84; half at 3.76 Å and half at 3.83 Å, −35; none at 3.76 Å and half at 3.83 Å, −32; parallel, 0. With each relaxed and with the full k-points, this state lies 83 meV per Fe below parallel spins. The list leaves out further states, from −25 up. In the list, the states at −84, −35, −32 and 0 are metals.", "Band gap (PBEsol): 0.37 eV, direct, at the zone-boundary point k = (0, 0.5, 0.5). Here k is in the reciprocal axes of the conventional cell."]}, "run_times": {"this_calculation": ["VASP, PBEsol single point, 39 runs: from 63 s (20 atoms, 72 k-points, light settings) to 56 min (80 atoms, 16 k-points, spin-polarised, light settings) on 32 vCPUs, summing to 5.4 h.", "The learned potential PET-OMat, finite-difference Hessian to precondition DFT's relaxation, 9 runs: from 8 s (20 atoms) to 18 s (40 atoms) on 4 vCPUs, summing to 2.0 min.", "VASP, PBEsol relaxation, 9 runs (spin-polarised): from 10 min (20 atoms, 54 k-points, 5 steps) to 3.8 h (40 atoms, 4×4×4 k-mesh, 9 steps) on 32 vCPUs (AMD EPYC), summing to 14 h.", "VASP, PBEsol single point with band energies (20 atoms, 96 k-points, bands at 232 k-points, spin-polarised): 31 min on 32 vCPUs (AMD EPYC).", "Together these used 651 vCPU-hours."]}}